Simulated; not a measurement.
{"formula": "Sb5Se8", "space_group": "F-43m", "property": "electron–phonon coupling and superconductivity", "method": {"name": "An attempt at harmonic phonons and their coupling to the electrons by linear response in PBEsol, with spin–orbit coupling, and then at the isotropic Eliashberg equations, with an assumed μ* of 0.13, the conventional value (arXiv:cond-mat/9604124), which we take at the phonons' root mean square energy", "program": "dft"}, "notes": ["The second relaxation and the linear response have no dispersion forces.", "The second relaxation has no spin–orbit coupling.", "It's in PBEsol since we don't run r²SCAN's linear response with spin–orbit coupling."], "caution": "Some of these results are doubtful; see the notes after them.", "values": {"electron_phonon_coupling_lambda": null, "superconducting_temperature_K": null}, "structure": {"cell": {"a": 11.732}, "sites": [["Sb", "4a", 0, 0, 0], ["Sb", "16e", 0.3839, 0.3839, 0.3839], ["Se", "16e", 0.1276, 0.1276, 0.1276], ["Se", "16e", 0.619, 0.619, 0.619]], "relaxed_in": "r²SCAN+rVV10", "starting_structure": "a calculated one from the Alexandria database"}, "ground_state": {"method": "r²SCAN+rVV10", "program": "dft", "energy_above_hull_meV_per_atom": 93, "magnetic_order": "none"}, "notes_on_the_results": {"notes": ["No value is given. It is a semimetal or a poor metal, with a plasma energy of 1.1 eV in PBEsol, whose few carriers depend too much on the functional and the mesh.", "The run's numbers follow all the same. They may be far off.", "The DFT code relaxed the crystal again in PBEsol, where its volume is 0.9% smaller. Linear response gave its harmonic phonons and their coupling to the electrons, with spin–orbit coupling, on a mesh that stands for a supercell 12 Å wide. The electrons' smearing of 0.4 eV, with which the phonons were calculated, can hide a weak charge-density wave. For the sums over the Fermi surface, the phonons and their coupling were interpolated onto a much denser mesh.", "Coupling: λ = 3.31, with 0.46 states per eV per atom at PBEsol's Fermi level. The density of states is averaged over much less than 0.1 eV, and a mean over that range differs from it. The phonons that couple have a logarithmic mean of 4.7 meV and a root mean square of 7.1 meV, so λ⟨ω²⟩ = 168 meV². That product goes inversely as the mass of the atoms that move, so it weighs light atoms most, and compares the strength of scattering only between crystals of like masses. The highest phonon is 25.1 meV.", "Phonons under 6.1 meV give half of λ. By wavevector, the 35% of the zone that couples most strongly gives half. The three lowest of the 39 branches give 34%. By the atoms that move, Sb gives 1.28 and Se gives 2.03.", "Transition: the isotropic Eliashberg equations give 14.9 K with an assumed repulsion of μ* = 0.13 at the phonons' root mean square energy, 16.3 K with 0.10 and 13.6 K with 0.16. McMillan's formula gives 9.8 K, and Allen and Dynes's 13.9 K.", "The anisotropic equations, which let the gap vary over the Fermi surface as it can in a clean crystal, and follow the density of states away from the Fermi level, give 14.8 K. At a quarter of that temperature, the middle 90% of the states at the Fermi level have gaps of 3.38 to 3.71 meV, a spread of 9% of their mean.", "The coupling makes the electrons 1 + λ = 4.31 times as heavy, and with that their heat capacity over the temperature is γ = 61.23 mJ/(mol K²) per formula unit. The bands alone give a plasma energy of E = 1.1 eV and a Fermi speed of v = 0.18 × 10⁶ m/s, in the mean over directions. Without defects, the London penetration depth is then ħc√(1 + λ)/E = 361 nm. Mitrović's fit gives a superconducting gap of Δ = 3.54 meV for the isotropic transition, and so a coherence length of ħv/(πΔ(1 + λ)) = 2.48 nm.", "With an eighth of the points on the mesh for the Fermi surface, λ comes out 1% lower, and the transition 0.1 K higher. The full mesh's density of states is within 3% of the converged one. The phonons' own mesh wasn't refined. At q = (0.5, 0.5, 0.5) in the reciprocal axes of the cell that is given, where a distortion would double the primitive cell, the phonons are merely interpolated, so an instability there could be missed. Correcting the interpolated phonons on a finer mesh of k-points moves λ by an estimated 39%, so it is rougher than usual.", "Its λ is over 1.3, and one so large is often overstated. In our test, three compounds with one got about two to three times the λ that measurements give. The Fermi level lies on a narrow peak, where the density of states is 65% above its mean over about 0.2 eV either way. The smeared phonons don't feel that peak, and scattering would wash it out, so λ may be too high."], "on_the_method": {"known_error": "In our tests on 11 heavy superconductors it gave 0.4 to 3.4 times the measured transition temperatures, and typically 0.8 times. Those runs had passed the checks that this one failed."}}, "run_times": {"this_property": ["PBEsol single point, 2 runs (13 atoms): 5 s (3×3×3 k-mesh) and 16 s (6×6×6 k-mesh) on 4 vCPUs (Intel Xeon).", "PBEsol relaxation (13 atoms, 5×5×5 k-mesh, 6 steps): 25 s on 4 vCPUs (Intel Xeon).", "PBEsol+SOC DFPT electron–phonon coupling with its ground state, Boltzmann resistivity and Eliashberg equations (13 atoms, 108 k-points, 4-point q-mesh, 2,048-point fine k- and q-mesh): 60 min on 60 vCPUs (Intel Xeon).", "Together these used 60 vCPU-hours."]}}